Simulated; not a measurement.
{"formula": "BaZnP2O7", "space_group": "P-1", "property": "point defect", "of": {"defect": "Ba on Zn's site"}, "method": {"name": "r²SCAN supercell at one k-point, searched from several starting structures in PBEsol, corrected for its size, and set against HSE06's band edges", "program": "VASP 6.6.1, with our DFT code for the band edges and the permittivity, and pydefect 0.10.1 for the correction"}, "notes": ["Charges from +2 to −2 were calculated, in a supercell of 88 atoms whose images lie 10.3 Å apart. There, at one mean-value k-point, away from Γ, VASP relaxed 15 defect structures with PBEsol, and then, with r²SCAN, the best at each charge that the defect held. A relaxation stops, often at its first step in the second functional, once it is predicted to gain under 4 meV more in the first or 8 meV in the second, and that gain is counted. One that runs out of steps may have up to 50 meV left. The size correction (after Kumagai and Oba) uses a static permittivity of 7.0 to 10.5 by axis.", "An electron that might trap itself beside it wasn't sought. Only the nearest neighbours are listed, so longer bonds may be left out.", "The remaining notes are on the crystal's structure and ground state.", "The gap in r²SCAN is typically 20 to 30% too narrow, by our tests."], "caution": "Some of these results are doubtful; see the notes after them.", "values": {"stable_charges": null, "transition_levels": null}, "structure": {"cell": {"a": 5.311, "b": 7.357, "c": 7.595, "alpha": 102.57, "beta": 92.5, "gamma": 94.11}, "sites": [["Ba", "2i", 0.2018, 0.2765, 0.4317], ["Zn", "2i", 0.2007, 0.1119, 0.8946], ["P", "2i", 0.2972, 0.7689, 0.2855], ["P", "2i", 0.2949, 0.6887, 0.8998], ["O", "2i", 0.0677, 0.8857, 0.2974], ["O", "2i", 0.1112, 0.8447, 0.9061], ["O", "2i", 0.2153, 0.5218, 0.7534], ["O", "2i", 0.2702, 0.6275, 0.0901], ["O", "2i", 0.2951, 0.6521, 0.426], ["O", "2i", 0.4315, 0.2311, 0.1031], ["O", "2i", 0.4559, 0.1087, 0.7033]], "relaxed_in": "r²SCAN", "starting_structure": "a measured one from the Crystallography Open Database"}, "ground_state": {"method": "r²SCAN", "program": "our DFT code", "energy_above_hull_meV_per_atom": 0, "magnetic_order": "none"}, "notes_on_the_results": {"notes": ["The band edges are HSE06's, by our DFT code, 6.5 eV apart. Aligned by the mean electrostatic potential, HSE06's valence-band top lies 0.87 eV below r²SCAN's, and its conduction-band bottom 0.40 eV above r²SCAN's, whose gap is 5.24 eV with the supercell's settings. Unless it is said below, a deep level stays put while those edges move, so its depth changes by that edge's shift.", "The defect's levels aren't settled, since at a charge of −2 the whole cell rearranged. Started from the same rearrangement, the perfect supercell gains nothing that matters in PBEsol, so the rearrangement is the defect's own, and reaches too far for this cell.", "The study goes on without counting those runs of the defect, so none of the numbers below is settled. That leaves no calculated state at a charge of −2, though one there may be stable. It may lie far lower, so any formation energy below may be far too high, and any charge beyond those that were calculated is a guess. As the Fermi level rises through the gap, the defect's charge goes from +1 to 0. (+1/0) lies 1.28 eV above the valence-band top and 5.23 eV below the conduction-band bottom: its hole traps itself on a pair of O that were 2.88 Å apart. That comes from the closed shell's own orbital, counted from the band edge, which avoids the self-interaction that spreads such a carrier. This level moves with that edge, so HSE06's shift is no part of its depth. This study doesn't try the perfect crystal, which may trap a hole as deeply by itself.", "At a charge of 0, it has 8 O at 2.49 to 2.83 Å, where Zn had 5 O at 1.96 to 2.28 Å, and lies 0.6 Å off the site. At a charge of +1 the defect has the trapped hole. It is shared by two O, which close from 2.88 to 2.20 Å and hold 51% and 32% of its orbital.", "Formation energy, not settled: 2.12 eV with the Fermi level in mid-gap (0.84 eV at the valence-band top and 2.12 eV at the conduction-band bottom), under the conditions of growth that favour the defect most, with chemical potentials, counted from the elements at 0 K, of −4.74 eV for Ba and −0.42 eV for Zn, in equilibrium with solid Ba₂P₂O₇ from the Materials Project. Under the conditions that favour it least, it costs 0.49 eV more.", "At a charge of +1 the defect can capture an electron from the conduction-band bottom, which frees 5.23 eV. Its luminescence isn't settled, since its levels aren't, so these numbers are only for information. The atoms then move, by 7.6 amu^½ Å in mass-weighted distance, and give 1.98 eV to phonons, so the emission peaks at 3.25 eV. Of that relaxation, 0.40 eV is the correction for the cell's size, mostly for the ions' polarisation beyond it. The motion and its forces are only those within the cell. By the forces that set off that motion, the phonons' mean energy is 76 meV, and so the Huang–Rhys factor is 26. That makes the band 0.91 eV wide at half its height in the cold, and 0.96 eV at 300 K. The two states' parabolas cross 1.3 eV up, which is the classical barrier to capture without light. Any error in HSE06's gap passes into these energies.", "At a charge of −2 at least one starting structure didn't settle, or rearranged the whole cell, and is left out.", "These further numbers aren't settled. A state at a charge of −2 isn't counted, since the whole cell rearranged. If it is counted, then by r²SCAN's own states, at 0 and −2, without the trapped one, (0/−2) lies 0.90 eV below the conduction-band bottom."], "on_the_method": {"known_error": "This sort of defect wasn't checked systematically, but donors' levels deeper than 0.1 eV were 0.4 eV from measured ones on average, and anion vacancies' 0.6 eV; formation energies were 0.5 eV off for Schottky and Frenkel pairs, nearly all in halides, and a like calculation of neutral oxygen vacancies was 0.8 eV off."}}, "run_times": {"this_property": ["Our DFT code, r²SCAN single point (22 atoms, 36 k-points): 15 s on 4 vCPUs (AMD EPYC).", "Our DFT code, HSE06 single point with band energies (22 atoms, 24 k-points, bands at 1 k-point): 89 s on 16 vCPUs (AMD EPYC).", "Our DFT code, r²SCAN single point with band energies (22 atoms, 72 k-points, bands at 4 k-points): 10 s on 16 vCPUs (AMD EPYC).", "Our DFT code, r²SCAN DFPT Γ-point phonons, permittivity and Born charges with their ground state (22 atoms, 36 k-points, further k-points of its own for the field's response): 50 s on 16 vCPUs (AMD EPYC).", "pydefect, finite-size charge corrections, 22 runs: 2 to 4 s each on 4 vCPUs (Intel Xeon), summing to 51 s.", "Its runs, timed or not, include those on the perfect crystal, and any on an element, but not those behind its hull of competing phases."]}}